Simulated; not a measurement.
{"formula": "Cu2HgSnTe4", "space_group": "I-42m", "property": "vacancy", "of": {"defect": "Cu vacancy", "charge": 0}, "method": {"name": "r²SCAN+rVV10 supercell, relaxed in a fixed cell", "program": "dft", "known_error": "In 25 pure metals the vacancy's energy was 0.3 eV from the measured one on average and up to 1.1 eV off; no alloy or metallic compound was checked, and of magnetic compounds only two oxides, whose O vacancies were 0.3 and 0.9 eV too high."}, "notes": ["It is in a supercell of 48 atoms that repeats every 11.6 Å.", "In the compound the chemical potential of Cu is at most its element's, and wherever it is lower, the vacancy costs less by as much.", "The values leave out spin–orbit coupling.", "The remaining notes are on the crystal's structure and ground state.", "r²SCAN+rVV10 puts Cu's and Ag's filled d levels too high, so such a compound's gap is typically 0.6 to 1.1 eV too narrow, and can close."], "caution": "Some of these results are doubtful; see the notes after them.", "values": {"formation_energy_with_its_atom_put_in_its_element_eV": 0.28, "the_same_with_no_atom_moved_eV": 0.44, "element_as": "fcc Cu (space group Fm-3m)", "change_of_net_moment_muB": 0.0}, "structure": {"cell": {"a": 6.22, "c": 12.295}, "sites": [["Cu", "4d", 0, 0.5, 0.25], ["Hg", "2a", 0, 0, 0], ["Sn", "2b", 0, 0, 0.5], ["Te", "8i", 0.2476, 0.2476, 0.3574]], "relaxed_in": "r²SCAN+rVV10", "starting_structure": "a calculated one from the Materials Project"}, "ground_state": {"method": "r²SCAN+rVV10", "program": "dft", "energy_above_hull_meV_per_atom": 2, "magnetic_order": "none"}, "notes_on_the_results": {"notes": ["Relaxing moves the nearest atoms: 4 Te by 0.12 Å inwards on average.", "The defect shifts the Fermi level of so small a cell, so the energy can lie 0.5 eV above a lone defect's.", "A learned potential (PET-OMat) gave DFT its first guess, and found no other low minimum by pushing the atoms around this vacancy."]}, "run_times": {"this_property": ["The learned potential PET-OMat, relaxations of a supercell with a vacancy (47 atoms, 1 defect position): 34 s on 16 vCPUs (AMD EPYC).", "r²SCAN+rVV10 relaxation in a fixed cell, 2 runs (12 k-points, 5 steps): 72 s (48 atoms) and 81 s (47 atoms) on 16 vCPUs (AMD EPYC).", "r²SCAN+rVV10 single point, 5 runs: from 43 s (47 atoms, 12 k-points) to 6.0 min (47 atoms, 120 k-points) on 16 vCPUs (AMD EPYC), summing to 11 min.", "r²SCAN+rVV10 single point (8 atoms, 72 k-points): 27 s on 4 vCPUs (AMD EPYC).", "Together these used 3.7 vCPU-hours.", "Its runs, timed or not, include those on the perfect crystal, but not any shared ones behind its element's energy."]}}